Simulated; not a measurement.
{"formula": "Rb2Se5", "space_group": "P2_12_12_1", "property": "refractive index and optical absorption", "method": {"name": "r²SCAN+rVV10 by independent particles, moved to HSE06's gap, without excitons, local fields, phonons or spin–orbit coupling", "program": "dft", "known_error": "In our tests on 54 crystals with direct gaps over 1.2 eV, it missed the refractive index measured below the gap by 3% on average, while Abbe numbers were about a quarter too high, and absorption near the edge was often only half the measured."}, "notes": ["Local fields, which are strong in a molecule or a molecular ion, would lower the index most along its bonds, and can halve the birefringence.", "The onsets share the error of HSE06's gap. In our tests on 150 semiconductors to which it gave 1 to 4 eV, HSE06 missed the measured gap by 0.3 eV on average, and was up to about 1 eV too narrow in ionic ones."], "caution": "The crystal's structure or ground state is in some doubt; see the notes after the results.", "structure": {"cell": {"a": 6.813, "b": 7.134, "c": 18.022}, "sites": [["Rb", "4a", 0.0895, 0.2448, 0.1595], ["Rb", "4a", 0.1143, 0.4152, 0.5101], ["Se", "4a", 0.0371, 0.624, 0.7958], ["Se", "4a", 0.0742, 0.747, 0.163], ["Se", "4a", 0.0781, 0.361, 0.8752], ["Se", "4a", 0.0975, 0.9212, 0.5158], ["Se", "4a", 0.2476, 0.8587, 0.8473]], "relaxed_in": "r²SCAN+rVV10", "starting_structure": "a measured one from the Crystallography Open Database"}, "values": {"refractive_index_at_long_wavelengths": 2.46, "electronic_permittivity": 6.06, "refractive_index_at_589_nm": 3.01, "refractive_index_at_589_nm_by_polarisation": {"along a": 2.96, "along b": 3.11, "along c": 2.97}, "birefringence_at_long_wavelengths": 0.139, "birefringence_at_589_nm": 0.148, "abbe_number": null, "onset_of_direct_absorption_at_1_per_μm_eV": 1.78, "onset_above_band_gap_eV": 0.13, "onset_of_direct_absorption_at_10_per_μm_eV": 2.04, "direct_absorption_at_589_nm_per_μm": 13, "efficiency_of_an_ideal_solar_cell_0.5_μm_thick_by_direct_absorption_percent": 25.4}, "ground_state": {"method": "r²SCAN+rVV10", "program": "dft", "energy_above_hull_meV_per_atom": 0, "magnetic_order": "none"}, "notes_on_the_results": {"notes": ["Every transition is moved up by 0.59 eV, which makes the least direct gap 1.69 eV, as in HSE06. The band gap in HSE06 is 1.65 eV, and without phonons nothing is absorbed between the two.", "The transition across r²SCAN+rVV10's least direct gap, at Γ, is forbidden or nearly so: its Kane energy 2|p|²/m is under 0.01 eV. The first transition at that point whose mean Kane energy is 1 eV or more lies 2.36 eV higher.", "The polarisations' onsets lie close together: their spread, from where one reaches 1 per μm to where all do, is 0.04 eV.", "Up to 9 eV, the mean ε₂, smoothed by 0.1 eV, has peaks of 4.1 at 2.5 eV, 4.5 at 3.2 eV, 4.6 at 4.4 eV and 6.4 at 7.5 eV.", "Light of 589 nm lies above the direct gap, so the index there is the real part of a complex one, which we haven't tested and which can change fast with the wavelength. The mean index doesn't rise from 656 nm to 486, where it is 3.07 and 2.58, so it has no Abbe number.", "Sunlight (AM1.5G) offers 24.0 mA/cm² above the band gap of 1.65 eV, of which a film 500 nm thick on a mirror, with no reflection at its front, absorbs 20.5. With only the radiative loss of a perfect absorber with that gap, a film's efficiency would be 25.4%.", "The remaining notes are on the crystal's structure and ground state.", "At its size, the gap in r²SCAN+rVV10 is typically 20 to 40% too narrow, by our tests, and can be under half the real one."]}, "run_times": {"this_property": ["HSE06 single point with band energies (28 atoms, 12 k-points, bands at 9 k-points): 86 s on 32 vCPUs (AMD EPYC).", "r²SCAN+rVV10 single point with independent-particle optics (28 atoms, 18 k-points, 348 bands, k·p interpolation between the k-points): 4.5 min on 4 vCPUs (AMD EPYC).", "r²SCAN+rVV10 single point with independent-particle optics (28 atoms, 18 k-points, 1 k-point for the optics, 45 empty bands): 54 s on 16 vCPUs (AMD EPYC).", "Together these used 78 vCPU-minutes."]}}